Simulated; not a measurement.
{"formula": "KPb2P5O15", "space_group": "Pc", "property": "spin–orbit splittings at the band edges", "method": {"name": "r²SCAN with spin–orbit coupling", "program": "dft", "known_error": "In our tests on 11 semiconductors with no atom heavier than tellurium, r²SCAN's split-off energies were typically 5% under the measured ones (in Carrier and Wei, arXiv:cond-mat/0403409), while its gaps are usually too narrow, and its spin splittings have had only one test against measurement (Sakano et al., arXiv:1205.3005)."}, "notes": ["The bands, and so the gap, were made self-consistent with spin–orbit coupling, with no atom moved.", "Coordinates of k are in the reciprocal axes of the conventional cell.", "The remaining notes are on the crystal's structure and ground state.", "The gap in r²SCAN is typically 20 to 30% too narrow, by our tests.", "With spin–orbit coupling a gap in r²SCAN is usually too narrow, so it needn't be nearer the real one than the gap without."], "caution": "The crystal's structure or ground state is in some doubt; see the notes after the results.", "structure": {"cell": {"a": 8.519, "b": 7.152, "c": 13.515, "beta": 128.43}, "sites": [["K", "2a", 0.0022, 0.1399, 0.0012], ["Pb", "2a", 0.1754, 0.329, 0.361], ["Pb", "2a", 0.5906, 0.3543, 0.281], ["P", "2a", 0.0934, 0.406, 0.5957], ["P", "2a", 0.3872, 0.1459, 0.9818], ["P", "2a", 0.4222, 0.1563, 0.7801], ["P", "2a", 0.7578, 0.3585, 0.6105], ["P", "2a", 0.8073, 0.0363, 0.189], ["O", "2a", 0.1965, 0.4365, 0.1887], ["O", "2a", 0.2428, 0.2344, 0.6396], ["O", "2a", 0.2693, 0.0217, 0.4654], ["O", "2a", 0.3279, 0.214, 0.8501], ["O", "2a", 0.3745, 0.31, 0.0454], ["O", "2a", 0.4227, 0.0506, 0.2692], ["O", "2a", 0.5637, 0.3464, 0.4803], ["O", "2a", 0.6045, 0.27, 0.8331], ["O", "2a", 0.6149, 0.0889, 0.0503], ["O", "2a", 0.7857, 0.1843, 0.695], ["O", "2a", 0.8016, 0.1138, 0.2895], ["O", "2a", 0.8111, 0.4721, 0.1893], ["O", "2a", 0.9301, 0.3077, 0.5997], ["O", "2a", 0.9828, 0.0863, 0.1949], ["O", "2a", 0.9981, 0.4475, 0.461]], "relaxed_in": "r²SCAN", "starting_structure": "a measured one from the Crystallography Open Database"}, "values": {"r²SCAN_gap_without_the_coupling_eV": 4.89, "r²SCAN_gap_with_the_coupling_eV": 4.41, "valence_top_at": "near k = (0, 0.08, 0)", "conduction_bottom_at": "near k = (0, 0.08, 0)", "valence_spin_splitting_meV": 0, "valence_spin_splitting_coefficient_α_eV_Å": "under 0.05", "conduction_spin_splitting_meV": 13, "conduction_spin_splitting_coefficient_α_eV_Å": 0.14}, "ground_state": {"method": "r²SCAN", "program": "dft", "energy_above_hull_meV_per_atom": 10, "magnetic_order": "none"}, "notes_on_the_results": {"notes": ["Without the coupling, neither edge is a threefold level that lies clear of the other bands, so no split-off energy is given.", "Spins at the valence edge: the band's two branches lie within 1 meV of each other. Near Γ they have no splitting that is linear in k, or one with a coefficient under 0.05 eV Å. The fit gives about 0.014, which is too small to be resolved here.", "Spins at the conduction edge: the band's two branches lie 13 meV apart. The edge lies 0.073 Å⁻¹ from Γ, where time reversal makes them meet, and 3.0 meV lower than the band there. Near Γ they part by 2αk, with a linear coefficient α of 0.14 eV Å along [1 0 0], 0.09 along [0 1 0], and next to nothing at right angles to both. The spins mix Rashba's pattern with Dresselhaus's. Their component along any one axis makes up at most 75% of their squared length, with each direction of k weighted by its splitting squared. But the spin–orbit field that splits the branches keeps less to one axis than the spins do, since they follow it more fully along some axes than along others. The field's share, which is the largest α² over the sum of α² along α's three principal axes, is 70%, and counts as the overall share. Rashba's pattern makes up 81% of the spins' squared length, with the same weights.", "The remaining notes are on the crystal's structure and ground state.", "The ground state's band edges weren't searched for again with spin–orbit coupling, so its gap with that may be too wide."]}, "run_times": {"this_property": ["r²SCAN+SOC single point with band energies (46 atoms, 18 k-points, with a search for the band edges over many further k-points): 4.7 min on 16 vCPUs (AMD EPYC)."]}}